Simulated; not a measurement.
{"formula": "YIn2GaS6", "space_group": "C2/c", "property": "spin–orbit splittings at the band edges", "method": {"name": "r²SCAN with spin–orbit coupling", "program": "dft", "known_error": "In our tests on 11 semiconductors with no atom heavier than tellurium, r²SCAN's split-off energies were typically 5% under the measured ones (in Carrier and Wei, arXiv:cond-mat/0403409), while its gaps are usually too narrow, and its spin splittings have had only one test against measurement (Sakano et al., arXiv:1205.3005)."}, "notes": ["The bands, and so the gap, were made self-consistent with spin–orbit coupling, with no atom moved.", "The crystal has an inversion, which with time reversal keeps every level twofold, so no band's spins are split.", "Coordinates of k are in the reciprocal axes of the conventional cell.", "The remaining notes are on the crystal's structure and ground state.", "The gap in r²SCAN+rVV10 is typically 20 to 30% too narrow, by our tests."], "values": {"r²SCAN_gap_without_the_coupling_eV": 2.14, "r²SCAN_gap_with_the_coupling_eV": 2.14, "valence_top_at": "Γ", "conduction_bottom_at": "zone-boundary point k = (0, 1, 0)", "valence_spin_splitting_meV": 0, "valence_spin_splitting_coefficient_α_eV_Å": 0, "conduction_spin_splitting_meV": 0, "conduction_spin_splitting_coefficient_α_eV_Å": 0}, "structure": {"cell": {"a": 11.897, "b": 13.115, "c": 6.724, "beta": 111.69}, "sites": [["Y", "4e", 0, 0.0978, 0.25], ["In", "8f", 0.122, 0.4132, 0.1569], ["Ga", "4e", 0, 0.826, 0.25], ["S", "8f", 0.1183, 0.4102, 0.5272], ["S", "8f", 0.1243, 0.2282, 0.0777], ["S", "8f", 0.1309, 0.0645, 0.6717]], "relaxed_in": "r²SCAN+rVV10", "starting_structure": "a calculated one from the Alexandria database"}, "ground_state": {"method": "r²SCAN+rVV10", "program": "dft", "energy_above_hull_meV_per_atom": 91, "magnetic_order": "none"}, "notes_on_the_results": {"notes": ["Without the coupling, neither edge is a threefold level that lies clear of the other bands, so no split-off energy is given."]}, "run_times": {"this_property": ["r²SCAN single point (20 atoms, 24 k-points): 15 s on 4 vCPUs (AMD EPYC).", "r²SCAN single point (20 atoms, 90 k-points): 11 s on 16 vCPUs (AMD EPYC).", "r²SCAN single point with band energies, 2 runs (20 atoms, 24 k-points): 9 s (bands at 19 k-points) and 15 s (bands at 68 k-points) on 16 vCPUs (AMD EPYC).", "r²SCAN+SOC single point with band energies (20 atoms, 24 k-points, with a search for the band edges over many further k-points): 12 s on 16 vCPUs (AMD EPYC).", "Together these used 14 vCPU-minutes."]}}